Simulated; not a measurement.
{"formula": "Mn3Ti3Se8", "space_group": "R-3m", "property": "relaxed structure and formation energy", "method": {"name": "r²SCAN", "program": "dft", "known_error": "On magnetic metals in our tests, it missed measured formation enthalpies by 0.08 eV per atom and volumes by 2% on average. Its competing phases and elements may have used any of our builds. Put on one zero, their energies agreed within 0.13 meV per atom in nine of ten, but about one magnetic run in fifty ended in another state."}, "notes": ["A learned potential took the relaxation's first steps, and DFT finished it. No distortion of lower symmetry was looked for, except any that an order of spins or orbitals brings, so the crystal may be unstable against one.", "The hull is built from a list of measured and predicted phases of these elements, in the same method. Most of those were relaxed by a learned potential and then loosely by DFT, which in a few left the potential's cell as it was.", "In our tests the cohesive energies of 22 transition metals missed by 0.4 eV per atom on average, and a compound carries its elements' errors in proportion.", "The states at the Fermi level are averaged over about 0.1 eV.", "A label such as Mn1 counts that element's sites, in the structure's order.", "Our list of phases has no other structure of this formula, so none was compared.", "Without a U, r²SCAN can turn an insulating sulfide or selenide with moments into a metal, as r²SCAN did GaV₄S₈ in our tests, though most such metals had no gap in HSE06 either.", "r²SCAN can give a metal moments that are too large, or that the real one lacks, and can choose the wrong order."], "caution": "Some of these results are doubtful; see the notes after them.", "values": {"formation_energy_eV_per_atom": -1.123, "energy_above_hull_meV_per_atom": 54, "cohesive_energy_eV_per_atom": 4.26, "band_gap_eV": 0.0, "states_at_fermi_level_per_eV_per_atom": 0.35, "unenhanced_sommerfeld_coefficient_mJ_per_K2_per_mol_of_atoms": 0.82, "density_g_per_cm3": 4.93, "volume_Å3_per_atom": 22.6, "magnetic_order": "antiferromagnetic", "kind_of_order_is_decided_in_this_method": false, "net_moment_μB_per_formula_unit": 0.0, "dimensions_of_bonding": 3, "is_polar": false, "nearest_neighbours_Å": {"Mn–Se": 2.48, "Ti–Se": 2.6}, "neighbours": {"Mn1": "6 Se at 2.66 Å [MnSe₆ octahedron, angles 84 to 96°]", "Mn2": "4 Se (3 at 2.48 and 1 at 2.53 Å) [MnSe₄ tetrahedron]", "Ti": "6 Se (4 at 2.60 and 2 at 2.63 Å) [TiSe₆ octahedron, angles 87 to 93°]", "Se1": "1 Mn at 2.53 Å and 3 Ti at 2.63 Å", "Se2": "2 Mn at 2.48 and 2.66 Å and 2 Ti at 2.60 Å"}, "shortest_distances_of_other_pairs_Å": {"Ti–Ti": 3.79, "Mn–Ti": 3.86}, "lowest_mixture_of_other_formulas": [{"formula": "MnTi4Se8", "space_group": "C2/m", "share_of_atoms": 0.464, "formation_energy_eV_per_atom": -1.283, "structure_is_by_analogy": true}, {"formula": "MnSe", "space_group": "F-43m", "share_of_atoms": 0.286, "formation_energy_eV_per_atom": -0.94, "structure_is_from": "the Materials Project"}, {"formula": "MnTi2Se4", "space_group": "C2/m", "share_of_atoms": 0.25, "formation_energy_eV_per_atom": -1.25, "structure_is_by_analogy": true}], "energy_above_that_mixture_meV_per_atom": 54}, "structure": {"cell": {"a": 7.586, "c": 19.047}, "sites": [["Mn", "3a", 0, 0, 0], ["Mn", "6c", 0, 0, 0.3759], ["Ti", "9d", 0.5, 0, 0.5], ["Se", "6c", 0, 0, 0.243], ["Se", "18h", 0.1567, 0.8433, 0.0884]], "relaxed_in": "r²SCAN", "before_relaxation": {"source": "a calculated one from the Alexandria database", "space_group": "R-3m", "cell": {"a": 7.542, "c": 19.264}, "sites": [["Mn", "3a", 0, 0, 0], ["Mn", "6c", 0, 0, 0.3736], ["Ti", "9d", 0.5, 0, 0.5], ["Se", "6c", 0, 0, 0.2435], ["Se", "18h", 0.1564, 0.8436, 0.0872]]}}, "notes_on_the_results": {"notes": ["Through its 6 Se, Mn1 shares edges with 6 Ti, and corners with 6 Mn (Mn–Se–Mn 120°). Through its 4 Se, Mn2 shares corners with 3 Mn (Mn–Se–Mn 120°) and 9 Ti. Through its 6 Se, Ti shares edges with 2 Mn and 4 Ti, and corners with 6 Mn.", "The formation energy is relative to antiferromagnetic δ-Mn (lower in r²SCAN than its usual form), ω-Ti (lower in r²SCAN than its usual form) and trigonal Se.", "The MnSe in the mixture lies 40 meV per atom below its usual form, which is in space group Fm-3m (COD 1541251).", "The magnetic order is undecided, since the lowest states are too close to rank with confidence.", "In its magnetic order, a distortion shifts atoms by up to 0.09 Å, which is averaged out in the structure that is given. Before that averaging, Mn1 has 6 Se (3 at 2.63 and 3 at 2.69 Å)."]}, "run_times": {"relaxation_and_ground_state": ["The learned potential PET-OMat, first guess at the structure, which DFT may not use (14 atoms): 12 s on 4 vCPUs (AMD EPYC).", "r²SCAN single point (14 atoms, 3×3×3 k-mesh, spin-polarised): 13 s on 4 vCPUs (Intel Xeon).", "r²SCAN single point, 23 runs (spin-polarised): from 5 s (14 atoms, 162 k-points, light settings) to 3.5 min (28 atoms, 100 k-points, light settings) on 16 vCPUs, summing to 13 min.", "r²SCAN relaxation, 3 runs (spin-polarised): from 20 s (14 atoms, 5×5×5 k-mesh, 6 steps) to 24 s (14 atoms, 5×5×5 k-mesh, 4 steps) on 16 vCPUs, summing to 64 s.", "r²SCAN single point with band energies (28 atoms, 200 k-points, bands at 48 k-points, spin-polarised): 2.9 min on 16 vCPUs (Intel Xeon).", "Together these used 4.5 vCPU-hours."]}}